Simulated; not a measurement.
{"formula": "C14H22Cl4N2NiO10", "space_group": "P-1", "property": "relaxed structure and formation energy", "method": {"name": "r²SCAN+rVV10", "program": "dft", "known_error": "On molecular and organic crystals with hydrogen in our tests, none with a Hubbard U, it put 14 formation energies 0.1 eV per atom below their measured enthalpies, and made volumes 5% too small, on average. Its competing phases and elements may have used any of our builds. Put on one zero, their energies agreed within 0.13 meV per atom in nine of ten, but about one magnetic run in fifty ended in another state."}, "notes": ["The hull is built from a list of measured and predicted phases of these elements, in the same method. Most of those were relaxed by a learned potential and then loosely by DFT, which in a few left the potential's cell as it was.", "In our tests the cohesive energies of 22 transition metals missed by 0.4 eV per atom on average, and a compound carries its elements' errors in proportion.", "The formation energy leaves out zero-point energy, which matters with so much hydrogen.", "The cohesive energy is relative to free atoms, and not to free molecules.", "An organic compound can lie far above the hull and still keep, since its bonds change only over high barriers.", "The groups are judged by their atoms' distances, and leave out bonds to metals.", "A label such as H1 counts that element's sites, in the structure's order.", "Our list of phases has no other structure of this formula, so none was compared.", "Without a U, the gap in r²SCAN+rVV10 of a compound with moments on an open d shell can be several times too narrow.", "r²SCAN+rVV10 can choose the wrong magnetic order, or give one to a crystal that really has none."], "caution": "Some of these results are doubtful; see the notes after them.", "structure": {"cell": {"a": 5.665, "b": 8.355, "c": 11.782, "alpha": 95.61, "beta": 102.07, "gamma": 100.45}, "sites": [["N", "2i", 0.0271, 0.5596, 0.8254], ["H", "2i", 0.0241, 0.6205, 0.3191], ["H", "2i", 0.0793, 0.946, 0.2226], ["H", "2i", 0.1362, 0.2519, 0.2244], ["H", "2i", 0.1083, 0.3787, 0.9276], ["H", "2i", 0.2608, 0.6457, 0.2412], ["H", "2i", 0.2385, 0.4881, 0.3324], ["H", "2i", 0.3099, 0.9059, 0.1731], ["H", "2i", 0.2824, 0.5825, 0.9846], ["H", "2i", 0.3499, 0.4663, 0.8648], ["H", "2i", 0.3392, 0.155, 0.9222], ["H", "2i", 0.4843, 0.1476, 0.048], ["Ni", "1a", 0, 0, 0], ["C", "2i", 0.01, 0.7156, 0.8402], ["C", "2i", 0.1342, 0.5552, 0.2727], ["C", "2i", 0.2029, 0.4934, 0.9061], ["C", "2i", 0.2556, 0.0602, 0.6901], ["C", "2i", 0.3807, 0.0287, 0.5907], ["C", "2i", 0.4199, 0.1458, 0.517], ["C", "2i", 0.4583, 0.8821, 0.5718], ["O", "2i", 0.0273, 0.0164, 0.6673], ["O", "2i", 0.1473, 0.8211, 0.9211], ["O", "2i", 0.139, 0.9206, 0.1499], ["O", "2i", 0.3258, 0.1633, 1.0051], ["O", "2i", 0.3967, 0.1286, 0.7872], ["Cl", "2i", 0.3033, 0.3211, 0.5332], ["Cl", "2i", 0.3983, 0.7342, 0.6609]], "relaxed_in": "r²SCAN+rVV10", "before_relaxation": {"source": "a measured one from the Crystallography Open Database", "space_group": "P-1", "cell": {"a": 5.736, "b": 8.536, "c": 12.027, "alpha": 95.87, "beta": 102, "gamma": 99.01}, "sites": [["N", "2i", 0.0348, 0.561, 0.8243], ["H", "2i", 0.0333, 0.5892, 0.3216], ["H", "2i", 0.0839, 0.9509, 0.2079], ["H", "2i", 0.1257, 0.2593, 0.197], ["H", "2i", 0.1593, 0.4036, 0.9209], ["H", "2i", 0.2108, 0.6363, 0.2425], ["H", "2i", 0.2418, 0.493, 0.3127], ["H", "2i", 0.2889, 0.9266, 0.1626], ["H", "2i", 0.3153, 0.5764, 0.9558], ["H", "2i", 0.3354, 0.4689, 0.8456], ["H", "2i", 0.3359, 0.1522, 0.927], ["H", "2i", 0.4355, 0.1479, 0.0457], ["Ni", "1a", 0, 0, 0], ["C", "2i", 0.0044, 0.7083, 0.8491], ["C", "2i", 0.1265, 0.5487, 0.2713], ["C", "2i", 0.2274, 0.4971, 0.8924], ["C", "2i", 0.2586, 0.0648, 0.6873], ["C", "2i", 0.3793, 0.0302, 0.5878], ["C", "2i", 0.4232, 0.1437, 0.5175], ["C", "2i", 0.4541, 0.8851, 0.5695], ["O", "2i", 0.0342, 0.0317, 0.6666], ["O", "2i", 0.1352, 0.8089, 0.9293], ["O", "2i", 0.155, 0.952, 0.1554], ["O", "2i", 0.3198, 0.1495, 0.993], ["O", "2i", 0.3991, 0.1246, 0.7821], ["Cl", "2i", 0.3157, 0.3215, 0.5344], ["Cl", "2i", 0.3897, 0.7392, 0.6546]]}}, "values": {"formation_energy_eV_per_atom": -0.554, "energy_above_hull_meV_per_atom": 217, "cohesive_energy_eV_per_atom": 4.47, "band_gap_eV": 3.33, "gap_is_direct": true, "least_direct_gap_eV": 3.33, "density_g_per_cm3": 1.81, "volume_Å3_per_atom": 10.02, "magnetic_order": "ferromagnetic", "kind_of_order_is_decided_in_this_method": false, "net_moment_μB_per_formula_unit": 2.0, "covalent_groups_of_non_metals_per_formula_unit": {"C3H7NO": 2, "H2O": 4, "C8Cl4O4": 1}, "dimensions_of_bonding": 0, "is_polar": false, "nearest_neighbours_Å": {"H–O": 0.97, "H–C": 1.09, "C–O": 1.24, "N–C": 1.32, "C–C": 1.39, "C–Cl": 1.72, "Ni–O": 2.0}, "neighbours": {"N": "3 C (1 at 1.32 and 2 at 1.45 Å)", "H1, H3, H4, H5, H6, H8 and H9": "1 C at 1.09 Å", "H2, H7 and H10": "1 O at 0.98 to 1.00 Å, facing 1 O at 1.57 to 1.71 Å (O–H···O 172 to 178°)", "H11": "1 O at 0.97 Å, facing 1 O at 2.01 Å (O–H···O 153°)", "Ni": "6 O (2 at 2.00 and 4 at 2.07 Å) [NiO₆ octahedron, angles 85 to 95°]", "C1": "1 H at 1.09 Å, 1 O at 1.25 Å and 1 N at 1.32 Å (O–C–N 124°)", "C2 and C3": "3 H at 1.09 Å and 1 N at 1.45 Å", "C4": "2 O at 1.24 and 1.26 Å (127° apart) and 1 C at 1.52 Å", "C5": "3 C (2 at 1.39 and 1 at 1.52 Å)", "C6 and C7": "2 C at 1.39 Å (120 to 121° apart) and 1 Cl at 1.72 to 1.73 Å", "O1 and O5": "1 C at 1.24 to 1.26 Å", "O2": "1 C at 1.25 Å and 1 Ni at 2.07 Å (C–O–Ni 119°)", "O3 and O4": "2 H at 0.97 to 1.00 Å (104 to 109° apart) and 1 Ni at 2.00 to 2.07 Å", "Cl1 and Cl2": "1 C at 1.72 to 1.73 Å"}, "lowest_mixture_of_other_formulas": [{"formula": "NiCl2·6H2O", "space_group": "C2/m", "share_of_atoms": 0.396, "formation_energy_eV_per_atom": -1.093, "structure_is_from": "the Materials Project"}, {"formula": "C", "share_of_atoms": 0.236}, {"formula": "NH4Cl", "space_group": "P-43m", "share_of_atoms": 0.226, "formation_energy_eV_per_atom": -0.706, "structure_is_from": "the Materials Project"}, {"formula": "CO2", "space_group": "Pa-3", "share_of_atoms": 0.085, "formation_energy_eV_per_atom": -1.384, "structure_is_from": "the Materials Project"}, {"formula": "H2O", "space_group": "R-3", "share_of_atoms": 0.057, "formation_energy_eV_per_atom": -1.067, "structure_is_from": "the Materials Project"}], "energy_above_that_mixture_meV_per_atom": 217}, "measured": ["Measured at an unlisted temperature: a = 5.736 Å, b = 8.536 Å, c = 12.027 Å, α = 95.87°, β = 102.00° and γ = 99.01° (Zeitschrift für Kristallographie - New Crystal Structures 225, 791, 2010; COD 8102876). The relaxed volume is 5.8% smaller. In the measured cell, the relaxed fractional coordinates put every atom but H within 0.27 Å of its measured place, and every H within 0.43 Å. A measured place of H is often rough, above all where it was found with X-rays, which hardly see H and put it too near the atom that it is bonded to."], "notes_on_the_results": {"notes": ["DFT reaches this structure both by itself and after a learned potential has taken the relaxation's first steps. No distortion of lower symmetry was looked for, except any that an order of spins or orbitals brings, so the crystal may be unstable against one.", "Another state ties with parallel spins, which are shown by convention.", "The lowest orders that were compared lie within 1 meV per magnetic atom of each other, so in this method the crystal would order only below about 10 K, if at all, unless other pairs of spins couple more strongly.", "Its volume ends 6% smaller than in the measured structure from which it began. The calculation leaves out thermal and zero-point expansion.", "The strongest bonds, judged by their lengths, form separate NiC₆O₆N₂H₂₂ and C₈O₄Cl₄ groups, and the shortest contact between those is H–O at 1.57 Å. Between atoms other than H it is O–O at 2.57 Å.", "The formation energy is relative to N₂ molecules, H₂ molecules, ferromagnetic fcc Ni, graphite, O₂ molecules and Cl₂ molecules.", "The magnetic order is undecided, since the lowest states are too close to rank with confidence.", "The band gap is direct, at the zone-boundary point k = (−0.5, 0.5, 0.5). Both edges of the gap belong to the minority spin. Here k is in the reciprocal axes of the conventional cell."]}, "run_times": {"relaxation_and_ground_state": ["The learned potential PET-OMat, first guess at the structure, which DFT may not use (53 atoms): 34 s on 4 vCPUs (AMD EPYC).", "r²SCAN+rVV10 single point, 17 runs: from 9 s (53 atoms, 16 k-points, light settings) to 46 s (53 atoms, 96 k-points, spin-polarised) on 16 vCPUs, summing to 4.6 min.", "r²SCAN+rVV10 relaxation, 6 runs (spin-polarised): from 19 s (53 atoms, 24 k-points, 2 steps) to 1.7 min (106 atoms, 48 k-points, 2 steps) on 16 vCPUs (AMD EPYC), summing to 5.2 min.", "r²SCAN+rVV10 single point with band energies, 2 runs (53 atoms, 96 k-points, spin-polarised): 79 s (bands at 68 k-points) and 80 s (bands at 80 k-points) on 16 vCPUs (AMD EPYC).", "Together these used 3.3 vCPU-hours."]}}